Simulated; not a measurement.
{"formula": "Ca2YRuO6", "space_group": "Pc", "property": "relaxed structure and formation energy", "method": {"name": "r²SCAN", "program": "dft", "known_error": "On oxides and halides in our tests, it missed measured formation enthalpies by 0.07 eV per atom and volumes by 1% on average. Its competing phases and elements may have used any of our builds. Put on one zero, their energies agreed within 0.13 meV per atom in nine of ten, but about one magnetic run in fifty ended in another state."}, "notes": ["A learned potential took the relaxation's first steps, and DFT finished it. No distortion of lower symmetry was looked for, except any that an order of spins or orbitals brings, so the crystal may be unstable against one.", "The hull is built from a list of measured and predicted phases of these elements, in the same method. Most of those were relaxed by a learned potential and then loosely by DFT, which in a few left the potential's cell as it was.", "In our tests the cohesive energies of 22 transition metals missed by 0.4 eV per atom on average, and a compound carries its elements' errors in proportion.", "A label such as Ca1 counts that element's sites, in the structure's order.", "The formation energy is relative to fcc Ca, hcp Y (ferromagnetic in r²SCAN, unlike the real metal; the moments lower that metal by about 40 meV per Y atom), hcp Ru and O₂ molecules.", "Our list of phases has no other structure of this formula, so none was compared.", "Its gap is called direct or indirect in the zone of the magnetic cell, which is twice as large as the crystal's primitive cell and folds its bands.", "The calculation leaves out spin–orbit coupling, which is strong on Ru, and can change or remove the moments, and with them the order and any gap.", "r²SCAN can choose the wrong magnetic order, or give one to a crystal that really has none."], "caution": "Some of these results are doubtful; see the notes after them.", "structure": {"cell": {"a": 5.469, "b": 5.807, "c": 9.655, "beta": 124.6}, "sites": [["Ca", "2a", 0, 0.1899, 0], ["Ca", "2a", 0.2642, 0.2419, 0.746], ["Y", "2a", 0.5301, 0.318, 0.4901], ["Ru", "2a", 0.7632, 0.2495, 0.2459], ["O", "2a", 0.1267, 0.1922, 0.4729], ["O", "2a", 0.4179, 0.3137, 0.0184], ["O", "2a", 0.5272, 0.0804, 0.3049], ["O", "2a", 0.662, 0.4758, 0.8226], ["O", "2a", 0.8441, 0.0392, 0.6699], ["O", "2a", 0.9942, 0.4343, 0.1924]], "relaxed_in": "r²SCAN", "before_relaxation": {"source": "a guess, made by putting other elements into another crystal's structure, and relaxing or resizing it with learned potentials", "space_group": "Pc", "cell": {"a": 5.464, "b": 5.777, "c": 9.621, "beta": 124.45}, "sites": [["Ca", "2a", 0, 0.1876, 0], ["Ca", "2a", 0.2647, 0.2402, 0.7476], ["Y", "2a", 0.5337, 0.3203, 0.4932], ["Ru", "2a", 0.7627, 0.2516, 0.2462], ["O", "2a", 0.1269, 0.1969, 0.4743], ["O", "2a", 0.4144, 0.3102, 0.0171], ["O", "2a", 0.5264, 0.0831, 0.3061], ["O", "2a", 0.6617, 0.4708, 0.8196], ["O", "2a", 0.8427, 0.0379, 0.671], ["O", "2a", 0.9893, 0.4372, 0.1891]]}}, "values": {"formation_energy_eV_per_atom": -2.725, "energy_above_hull_meV_per_atom": 13, "cohesive_energy_eV_per_atom": 5.89, "band_gap_eV": 1.57, "gap_is_direct": false, "least_direct_gap_eV": 1.61, "density_g_per_cm3": 4.82, "volume_Å3_per_atom": 12.62, "magnetic_order": "antiferromagnetic", "kind_of_order_is_decided_in_this_method": true, "net_moment_μB_per_formula_unit": 0.0, "dimensions_of_bonding": 3, "is_polar": true, "nearest_neighbours_Å": {"Ru–O": 1.94, "Ca–O": 2.23, "Y–O": 2.24}, "neighbours": {"Ca1": "8 O at 2.30 to 2.93 Å [1 more O at 3.37 Å]", "Ca2": "6 O at 2.23 to 2.31 Å [CaO₆ octahedron, angles 82 to 96°]", "Y": "8 O at 2.24 to 3.01 Å [1 more O at 3.44 Å]", "Ru": "6 O at 1.94 to 1.98 Å [RuO₆ octahedron, angles 86 to 93°]", "O1 and O2": "1 Ru at 1.95 to 1.98 Å, 1 Y at 2.24 to 2.28 Å and 2 Ca at 2.30 to 2.38 Å", "O3": "1 Ru at 1.95 Å, 3 Ca (1 at 2.23, 1 at 2.68 and 1 at 2.78 Å) and 1 Y at 2.25 Å", "O4": "1 Ru at 1.97 Å, 2 Ca at 2.30 and 2.35 Å and 2 Y at 2.43 and 3.01 Å", "O5": "1 Ru at 1.98 Å, 1 Y at 2.28 Å and 3 Ca (1 at 2.30, 1 at 2.60 and 1 at 2.93 Å)", "O6": "1 Ru at 1.94 Å, 2 Ca at 2.26 and 2.35 Å and 2 Y at 2.59 and 2.78 Å"}, "shortest_distances_of_other_pairs_Å": {"Ca–Ca": 3.18, "Ca–Y": 3.21, "Y–Ru": 3.23, "Ca–Ru": 3.26}, "lowest_mixture_of_other_formulas": [{"formula": "Ca4Ru2O9", "space_group": "P2_1/c", "share_of_atoms": 0.75, "formation_energy_eV_per_atom": -2.36, "structure_is_by_analogy": true}, {"formula": "Y2O3", "space_group": "Ia-3", "share_of_atoms": 0.25, "formation_energy_eV_per_atom": -3.871, "structure_is_from": "the Materials Project"}], "energy_above_that_mixture_meV_per_atom": 13}, "notes_on_the_results": {"notes": ["Through its 8 O, Ca1 shares faces with 1 Ca and 1 Ru, edges with 2 Ca, 4 Y and 2 Ru, and corners with 5 Ca, 2 Y and 1 Ru. Through its 6 O, Ca2 shares faces with 1 Ca and 1 Y, edges with 2 Ca and 2 Y, and corners with 1 Ca (Ca–O–Ca 113°), 1 Y and 6 Ru. Through its 8 O, Y shares faces with 1 Ca and 1 Ru, edges with 6 Ca and 2 Ru, and corners with 3 Ca, 4 Y and 1 Ru. Through its 6 O, Ru shares faces with 1 Ca and 1 Y, edges with 2 Ca and 2 Y, and corners with 7 Ca and 1 Y.", "The relaxed crystal is itself among the listed phases, one built by analogy with a form of Ca₂NdRuO₆.", "Without a U, the gap in r²SCAN of a compound with moments on an open d shell can be several times too narrow."]}, "run_times": {"relaxation_and_ground_state": ["The learned potential PET-MAD, first guess at the structure, which DFT may not use (20 atoms): 24 s on 4 vCPUs (AMD EPYC).", "r²SCAN single point, 7 runs (20 atoms): from 14 s (36 k-points, light settings) to 28 s (48 k-points, spin-polarised, light settings) on 4 vCPUs (AMD EPYC), summing to 2.7 min.", "r²SCAN single point, 15 runs (spin-polarised): from 9 s (20 atoms, 36 k-points, light settings) to 46 s (40 atoms, 75 k-points) on 16 vCPUs (AMD EPYC), summing to 4.9 min.", "r²SCAN relaxation (20 atoms, 36 k-points, spin-polarised, 5 steps): 15 s on 16 vCPUs (AMD EPYC).", "r²SCAN single point with band energies, 3 runs (40 atoms, 75 k-points, spin-polarised): from 2.1 min (bands at 51 k-points) to 2.6 min (bands at 69 k-points) on 16 vCPUs (AMD EPYC), summing to 7.0 min.", "Together these used 3.5 vCPU-hours."]}}